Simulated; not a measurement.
{"formula": "LaCuO3", "space_group": "Ama2", "property": "band gap", "method": {"name": "HSE06, without phonons or spin–orbit coupling, but for the values that name the coupling", "program": "dft", "known_error": "In our one test on a compound with trivalent Cu, Ag or Au, the mixed-valent AgO, HSE06's gap was a few tenths of an eV narrower than the measured one, though it often overstates other metals' gaps between d levels."}, "notes": ["If this gap lies between the filled and the empty d levels of Cu, HSE06 may overstate it, since in pyrite it sets such levels over 1 eV farther apart than GW does (Zhang and Jiang, 2021, Front. Chem. 9, 747972).", "HSE06's band edges were sought on its k-mesh, at points where the ground state's bands lie at or near their edges, and where its own levels pointed to a narrower gap. So a place that symmetry doesn't fix is usually taken from those bands, and is only rough.", "Coordinates of k are in the reciprocal axes of the conventional cell."], "structure": {"cell": {"a": 5.423, "b": 12.742, "c": 4.024}, "sites": [["La", "4b", 0.25, 0.1642, 0], ["Cu", "4b", 0.25, 0.4239, 0.1439], ["O", "4a", 0, 0, 0.8568], ["O", "8c", 0.0178, 0.3345, 0.9909]], "relaxed_in": "r²SCAN", "starting_structure": "a calculated one from the Alexandria database"}, "values": {"band_gap_eV": 2.43, "gap_type": "indirect", "valence_top_at": "zone-boundary point k = (0, 1, 0)", "conduction_bottom_at": "near k = (0.36, 0, 0)", "least_direct_gap_eV": 2.67, "least_direct_gap_at": "near k = (0.4, 0, 0)", "band_gap_with_spin_orbit_eV": 2.41}, "ground_state": {"method": "r²SCAN", "program": "dft", "energy_above_hull_meV_per_atom": 23, "band_gap_eV": 1.25, "magnetic_order": "none"}, "notes_on_the_results": {"notes": ["The gap with spin–orbit coupling is HSE06's, less the 0.02 eV that the coupling takes from the gap in r²SCAN on this structure.", "In hindsight, the test on AgO probably shows no error of HSE06's.", "The remaining notes are on the crystal's structure and ground state.", "The crystal lies 23 meV per atom above another structure of this formula, a measured one (COD 1551940) in space group R-3c."]}, "run_times": {"this_property": ["HSE06 single point with band energies (10 atoms, 135 k-points, bands at 10 k-points): 41 s on 16 vCPUs (AMD EPYC).", "r²SCAN+SOC single point with band energies (10 atoms, 72 k-points, with a search for the band edges over many further k-points): 27 s on 16 vCPUs (AMD EPYC).", "Together these used 18 vCPU-minutes.", "Of these, the runs added for a study of the band edges with spin–orbit coupling (methods run: r²SCAN+SOC) used 7.2 vCPU-minutes.", "A calculation may also rest on runs that weren't added for it."]}}